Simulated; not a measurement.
{"formula": "ScOF", "space_group": "P4_12_12", "property": "spin–orbit splittings at the band edges", "method": {"name": "r²SCAN with spin–orbit coupling", "program": "dft", "known_error": "In our tests on 11 semiconductors with no atom heavier than tellurium, r²SCAN's split-off energies were typically 5% under the measured ones (in Carrier and Wei, arXiv:cond-mat/0403409), while its gaps are usually too narrow, and its spin splittings have had only one test against measurement (Sakano et al., arXiv:1205.3005)."}, "notes": ["The bands, and so the gap, were made self-consistent with spin–orbit coupling, with no atom moved.", "The remaining notes are on the crystal's structure and ground state.", "The gap in r²SCAN is typically 20 to 30% too narrow, by our tests."], "caution": "The crystal's structure or ground state is in some doubt; see the notes after the results.", "structure": {"cell": {"a": 4.867, "c": 6.384}, "sites": [["Sc", "4a", 0.0336, 0.0336, 0], ["O", "4a", 0.3173, 0.3173, 0], ["F", "4a", 0.7031, 0.7031, 0]], "relaxed_in": "r²SCAN", "starting_structure": "a calculated one from the Open Quantum Materials Database"}, "values": {"r²SCAN_gap_without_the_coupling_eV": 4.79, "r²SCAN_gap_with_the_coupling_eV": 4.79, "valence_top_at": "Γ", "conduction_bottom_at": "M", "valence_spin_splitting_meV": 0, "valence_spin_splitting_coefficient_α_eV_Å": "under 0.05", "conduction_spin_splitting_meV": 0}, "ground_state": {"method": "r²SCAN", "program": "dft", "energy_above_hull_meV_per_atom": 102, "magnetic_order": "none"}, "notes_on_the_results": {"notes": ["Without the coupling, neither edge is a threefold level that lies clear of the other bands, so no split-off energy is given.", "Spins at the valence edge: the band's two branches lie within 1 meV of each other. Near Γ they have no splitting that is linear in k, or one with a coefficient under 0.05 eV Å.", "Spins at the conduction edge: the band's two branches lie within 1 meV of each other. At M the level is fourfold, or nearly, so no one linear coefficient describes it.", "The remaining notes are on the crystal's structure and ground state.", "The crystal lies 102 meV per atom above another structure of this formula, one from the Materials Project in space group P2_1/c."]}, "run_times": {"this_property": ["r²SCAN+SOC single point with band energies (12 atoms, 64 k-points, with a search for the band edges over many further k-points): 20 s on 16 vCPUs (Intel Xeon)."]}}